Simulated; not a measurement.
{"formula": "FeCuAl2", "space_group": "P4/mmm", "property": "phonon-limited electrical resistivity", "method": {"name": "An attempt at harmonic phonons and their coupling to each spin's electrons by linear response in PBEsol, without spin–orbit coupling", "program": "dft", "known_error": "It leaves out magnons and disorder of the spins, and in our tests it gave 0.24 to 0.79 times the measured resistivities of seven magnets that are ordered at 300 K, and Fe's current a polarisation of 21%, against 77% measured in a film (arXiv:2412.20531)."}, "notes": ["It's in PBEsol since we don't run r²SCAN's linear response on magnets.", "The remaining notes are on the crystal's structure and ground state.", "r²SCAN can give a metal moments that are too large, or that the real one lacks, and can choose the wrong order."], "values": {"resistivity_300K_microohm_cm": null}, "structure": {"cell": {"a": 2.937, "c": 5.739}, "sites": [["Fe", "1a", 0, 0, 0], ["Cu", "1b", 0, 0, 0.5], ["Al", "2h", 0.5, 0.5, 0.2339]], "relaxed_in": "r²SCAN", "starting_structure": "a calculated one from the Alexandria database"}, "ground_state": {"method": "r²SCAN", "program": "dft", "energy_above_hull_meV_per_atom": 0, "magnetic_order": "antiferromagnetic"}, "notes_on_the_results": {"notes": ["No value is given. PBEsol loses its moments, so the response would be of another state than the ground state's. Either state may be the real one."]}, "run_times": {"this_property": ["PBEsol single point, 3 runs (8 atoms): from 9 s (864 k-points) to 12 s (864 k-points, spin-polarised) on 4 vCPUs (Intel Xeon), summing to 31 s.", "PBEsol relaxation (8 atoms, 392 k-points, 5 steps): 13 s on 4 vCPUs (Intel Xeon).", "Together these used 2.9 vCPU-minutes."]}}